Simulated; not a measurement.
{"material": "amorphous In₄₀Ga₂₆Sn₂₃Zn₁₁ oxide", "nominal_atomic_percent": {"Ga": 10.16, "In": 15.62, "O": 60.94, "Sn": 8.98, "Zn": 4.3}, "how_its_cells_were_made": "The learned potential PET-MAD-S 1.6 cooled 6 melts of about 101 atoms (starting temperature 3500 to 4200 K) at 76 to 230 K/ps, with its pressure corrected to DFT's, to 45% of their starting temperature, and then to 300 K in a few ps. VASP, in r²SCAN+rVV10 without spin, then relaxed each glass's atoms and volume at 0 K. Springs kept the hot anions from pairing. So fast a quench leaves more disorder than a real glass has, and the composition may really crystallise or unmix.", "cells": 5, "density": {"method": "The volume that VASP's r²SCAN+rVV10 gave after the learned potential's quench.", "known_error": "It was 4% from the measured density (root mean square) in 45 oxide glasses and dense films.", "g_per_cm3": 6.36}, "thermal_conductivity": {"method": "Calculated by the harmonic theory of Allen and Feldman, in r²SCAN+rVV10 without spin, by our plane-wave PAW DFT code. That relaxed each cell's atoms again at its volume, to 0.003 eV/Å, and found its force constants by perturbation theory, at 500 eV and Γ. They were interpolated to 4×4×4 wavevectors, with the long-ranged forces of the Born charges. A mode's diffusivity sums its couplings to the others by the heat flux, and we gave that sum's delta function a Gaussian's standard deviation of 1 meV, which is four spacings of the lower half of the modes. The modes have Bose–Einstein statistics, and the structure is frozen at every temperature. Anharmonicity, the long free paths of sound waves, any electrons' heat and a film's interfaces are left out.", "known_error": "It usually reads low, and it failed its check on films. For about 55 bulk oxide glasses at room temperature, it gave a median 0.8 of the measured value, and 0.65 to 1.1 for eight in ten. About a quarter of those were measured as diffusivities, which we multiplied by our own heat capacities. For 19 oxide and nitride films the median was 0.8 too, but that range was 0.5 to 1.6, and it predicted the changes between one laboratory's films no better than assuming none. In–Zn and In–Ga–Zn oxides read 0.45 to 0.75, and no oxide of Hf or Zr could be checked. Other temperatures are nearly unchecked, and the cold values can be much lower still, as Si₃N₄'s was at 100 K.", "numerical_tests": "In tests on three to fourteen oxide cells each, other k-points, a higher cutoff or HSE06 moved the value at 300 K by under 2%. Twice the atoms moved Al₂O₃'s by 2%, and SiO₂'s by −1 ± 8%. VASP's force constants, with our own sum, agreed within 3% in two cells.", "cautions": ["Some of these results are doubtful; see the notes after them."], "at_300_k_w_per_m_k": 0.815, "its_standard_error_over_the_cells": 0.02, "by_cell_at_300_k_w_per_m_k": {"1": 0.842, "2": 0.798, "3": 0.74, "4": 0.815, "5": 0.88}, "thermal_diffusivity_at_300_k_mm2_per_s": 0.321, "by_temperature_w_per_m_k": {"100 K": 0.453, "150 K": 0.599, "200 K": 0.698, "250 K": 0.767, "300 K": 0.815, "400 K": 0.873, "500 K": 0.905, "600 K": 0.924}, "notes_on_the_results": {"cautions": ["In cell 3, the Bragg reflections are near or over our limit for a glass, so there may be some crystalline order.", "In cell 4, some interpolated modes away from Γ are imaginary, and are left out."]}}, "minimum_thermal_conductivity": {"method": "Cahill and Pohl's formula, for comparison, with the speeds of sound from Voigt's averages of VASP's r²SCAN+rVV10 elastic constants. For those a learned potential proposed how the ions follow a strain.", "known_error": "For about 75 oxides and nitrides, the value at 300 K was a median 1.0 times the measured one, and 0.7 to 1.6 for eight in ten. Such cells' Young's moduli average about a fifth under the measured ones, so the speeds are probably a tenth low.", "longitudinal_and_transverse_speeds_km_per_s": [5.13, 2.53], "at_300_k_w_per_m_k": 0.93, "at_high_temperature_w_per_m_k": 1.0}, "thermodynamics": {"method": "Our harmonic sums over the same r²SCAN+rVV10 modes of our DFT code, at constant volume.", "known_error": "They weren't checked against measurements. They leave out anharmonicity, expansion, the glass transition and the configurational entropy.", "heat_capacity_j_per_g_k": {"100 K": 0.174, "150 K": 0.256, "200 K": 0.318, "250 K": 0.365, "300 K": 0.398, "400 K": 0.441, "500 K": 0.465, "600 K": 0.479}, "vibrational_entropy_at_300_k_j_per_k_and_mole_of_atoms": 21.0, "zero_point_energy_mev_per_atom": 64.9}, "vibrations": {"method": "Our sums over the same harmonic r²SCAN+rVV10 modes and Allen–Feldman diffusivities of our DFT code, with the cells pooled. A participation ratio is 1 where all atoms share a mode's energy equally.", "known_error": "They weren't checked against measurements. In four cells of various glasses, VASP's wavenumbers agreed within about 5 cm⁻¹ (root mean square). So small a cell describes the lowest band poorly, and overstates a localised mode's participation ratio.", "columns": ["per cent of the modes", "their mean diffusivity in mm²/s", "per cent of the conductivity at 300 K", "their mean participation ratio at Γ", "per cent of the infrared intensity at Γ, by the Born charges of every cell"], "by_wavenumber_per_cm": {"0 to 50": [1.8, 0.852, 6.2, 0.2, 0.3], "50 to 100": [8.4, 0.487, 16.2, 0.27, 1.4], "100 to 150": [11.3, 0.418, 18.4, 0.32, 2.3], "150 to 200": [9.8, 0.393, 14.7, 0.38, 4.4], "200 to 250": [9.1, 0.32, 10.7, 0.4, 6.0], "250 to 300": [7.8, 0.242, 6.6, 0.37, 6.9], "300 to 350": [6.8, 0.203, 4.6, 0.31, 9.1], "350 to 400": [5.6, 0.213, 3.7, 0.26, 10.8], "400 to 450": [5.8, 0.241, 4.0, 0.25, 14.6], "450 to 500": [6.2, 0.256, 4.2, 0.25, 13.1], "500 to 550": [6.2, 0.246, 3.7, 0.27, 9.8], "550 to 600": [5.9, 0.225, 2.9, 0.23, 6.7], "600 to 650": [5.3, 0.191, 2.1, 0.2, 6.1], "650 to 700": [4.5, 0.155, 1.3, 0.14, 3.9], "700 to 750": [3.3, 0.104, 0.6, 0.09, 2.6], "750 to 800": [2.0, 0.05, 0.1, 0.05, 1.7], "800 to 850": [0.3, 0.01, 0.0, 0.02, 0.1]}}, "dielectric_response": {"method": "Perturbation theory in r²SCAN+rVV10 by our DFT code, on a shifted 2×2×2 mesh, with the ions' part from the harmonic modes at Γ. One soft mode can dominate that part in a cell, so these are medians over every cell.", "known_error": "These weren't themselves checked against measurements. In 356 oxide cells both constants were a median 2% above those of a method in VASP, whose static constant erred by about 25% against measured oxides. That one was 1.6 to 1.8 times too high for five of nine films with much La or Zr, and only 0.4 to 0.6 of the four highest measured constants, those of Nb₂O₅, SrTa₂O₆, LaLuO₃ and a bismuth borate.", "electronic_dielectric_constant": 4.22, "static_dielectric_constant": 15.9, "mean_born_charges_e": {"Ga": 3.02, "In": 3.27, "O": -2.09, "Sn": 4.02, "Zn": 2.17}}, "notes_on_the_results": {"remarks": ["1 of the 6 melts showed Bragg peaks at first, and ended amorphous only when cooled again, faster.", "One melt gave no relaxation. The relaxation stalled."]}, "run_times": ["r²SCAN+rVV10 relaxation, perturbation theory with a field and Allen–Feldman sums in our DFT code, 5 runs (100 to 102 atoms): 569 to 716 s each on 16 vCPUs (AMD EPYC)."]}